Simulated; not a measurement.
{"formula": "Ba3EuRu2O9", "space_group": "P6_3/mmc", "property": "plasma frequency and Fermi velocity", "method": {"name": "r²SCAN", "program": "The DFT code and BoltzTraP2 26.3.1", "known_error": "In our tests on 28 metals, its plasma frequencies missed the measured ones by 13% in the median and were mostly too high, most of all in the magnets Fe and FeSn, at 1.7 and 2.6 times the measured."}, "notes": ["BoltzTraP2 interpolated the bands from 168 irreducible k-points. The sums over the Fermi surface are at 300 K, without spin–orbit coupling. The plasma frequency is Drude's, unscreened. All electrons are taken to have one mean free path λ, which isn't calculated. Correlations that make electrons heavier are left out.", "These are the figures of the magnetic order that is given, and can change much with that order.", "The remaining notes are on the crystal's structure and ground state.", "r²SCAN puts Eu's filled 4f levels too high, which narrows the gap of a compound of divalent Eu or closes it, and its volume can be 5% too small. It also binds trivalent Eu too weakly, by about 0.6 eV for each Eu atom beyond its usual error, in our test against measurement.", "Without a U, r²SCAN can turn an insulating oxide or halide with moments into a metal.", "r²SCAN can give a metal moments that are too large, or that the real one lacks, and can choose the wrong order."], "caution": "Some of these results are doubtful; see the notes after them.", "structure": {"cell": {"a": 5.938, "c": 14.748}, "sites": [["Ba", "2b", 0, 0, 0.25], ["Ba", "4f", "1/3", "2/3", 0.1025], ["Eu", "2a", 0, 0, 0], ["Ru", "4f", "1/3", "2/3", 0.6619], ["O", "6h", 0.5125, 0.025, 0.25], ["O", "12k", 0.1774, 0.3548, 0.5918]], "relaxed_in": "r²SCAN", "starting_structure": "a calculated one from the Materials Project"}, "values": {"plasma_frequency_eV": 0.25, "rms_fermi_velocity_1e5_m_per_s": 0.25, "resistivity_times_mean_free_path_1e-16_ohm_m2": 210, "lowest_plasma_frequency_eV": 0.06, "highest_plasma_frequency_eV": 0.3, "resistivity_times_mean_free_path_along_best_axis_1e-16_ohm_m2": 144, "resistivity_times_mean_free_path_along_worst_axis_1e-16_ohm_m2": null, "spin_polarisation_of_current_percent": 17}, "ground_state": {"method": "r²SCAN", "program": "dft", "energy_above_hull_meV_per_atom": 0, "magnetic_order": "ferrimagnetic", "kind_of_order_is_decided_in_this_method": false}, "notes_on_the_results": {"notes": ["The plasma frequency is 0.30 eV in the ab plane and 0.06 along c, with a root mean square of 0.25.", "The resistivity times λ is 144 × 10⁻¹⁶ Ω m² in the ab plane and 2600 along c, with a harmonic mean of 210. A product of over 999 isn't given as a value, since it is only rough, and the k-mesh's noise can make it far too low.", "The mean plasma frequency is 0.19 eV for the majority spin and 0.16 eV for the minority spin, which add in squares. In these sums the two spins have 0.29 and 0.30 states per eV and atom, with root-mean-square velocities of 0.27 and 0.22 × 10⁵ m/s. With one relaxation time, the current's spin polarisation is 17%, in favour of the majority spin.", "A plasma frequency under 0.2 eV may be mostly the k-mesh's noise.", "The remaining notes are on the crystal's structure and ground state.", "Its Eu has a moment of about 6 μB, which marks it as trivalent, or nearly so. The real trivalent ion has no moment in its ground state, since its orbital moment, which is left out here, cancels its spin. r²SCAN also puts its one empty majority-spin 4f level at or just above the Fermi level, which closes any real gap or makes it far too narrow.", "The magnetic order is undecided, since the lowest states are too close to rank with confidence.", "The Ru ions lie on a symmetry axis and, by a rough count from the net moment, may have their d level partly filled, and no run started from a Jahn–Teller distortion that alternates from ion to ion. So r²SCAN could have missed a gap that needs such a distortion, or an order of the orbitals or charges.", "In its magnetic order, a distortion shifts atoms by up to 0.06 Å, which is averaged out in the structure that is given.", "The ground state leaves out spin–orbit coupling, which is strong on Ru, and can change or remove the moments, and with them the order and any gap."]}, "run_times": {"this_property": ["r²SCAN single point with band energies, 5 runs (30 atoms, 243 k-points, spin-polarised): from 86 s (bands at 31 k-points) to 6.5 min (bands at 320 k-points) on 16 vCPUs (AMD EPYC), summing to 20 min.", "BoltzTraP2, band interpolation and Boltzmann transport, 3 runs (30 atoms, 13 bands): from 3 s (31 irreducible k-points) to 3 s (168 irreducible k-points) on 4 vCPUs (Intel Xeon), summing to 9 s.", "Together these used 5.4 vCPU-hours."]}}